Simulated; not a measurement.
{"formula": "TaV5C3", "space_group": "C2/m", "property": "plasma frequency and Fermi velocity", "method": {"name": "r²SCAN", "program": "The DFT code and BoltzTraP2 26.3.1", "known_error": "In our tests on 28 metals, its plasma frequencies missed the measured ones by 13% in the median and were mostly too high, most of all in the magnets Fe and FeSn, at 1.7 and 2.6 times the measured."}, "notes": ["BoltzTraP2 interpolated the bands from 2076 irreducible k-points. The sums over the Fermi surface are at 300 K, without spin–orbit coupling. The plasma frequency is Drude's, unscreened. All electrons are taken to have one mean free path λ, which isn't calculated. Correlations that make electrons heavier are left out."], "structure": {"cell": {"a": 9.185, "b": 6.664, "c": 7.538, "beta": 115.42}, "sites": [["Ta", "4i", 0.1041, 0, 0.3056], ["V", "4g", 0, 0.2998, 0], ["V", "4i", 0.2365, 0, 0.0287], ["V", "4i", 0.43, 0, 0.6353], ["V", "8j", 0.1646, 0.2018, 0.6756], ["C", "2a", 0, 0, 0], ["C", "2c", 0, 0, 0.5], ["C", "4i", 0.3336, 0, 0.8347], ["C", "4i", 0.3441, 0, 0.3328]], "relaxed_in": "r²SCAN", "starting_structure": "a calculated one from the Alexandria database"}, "values": {"plasma_frequency_eV": 3.55, "rms_fermi_velocity_1e5_m_per_s": 2.94, "resistivity_times_mean_free_path_1e-16_ohm_m2": 12.0, "lowest_plasma_frequency_eV": 3.26, "highest_plasma_frequency_eV": 3.85, "resistivity_times_mean_free_path_along_best_axis_1e-16_ohm_m2": 10.6, "resistivity_times_mean_free_path_along_worst_axis_1e-16_ohm_m2": 13.8}, "ground_state": {"method": "r²SCAN", "program": "dft", "energy_above_hull_meV_per_atom": 109, "magnetic_order": "none"}, "notes_on_the_results": {"notes": ["The plasma frequency is 3.85 eV along b, 3.51 at 16° from the normal to the ab plane and 3.26 at 16° from a, with a root mean square of 3.55. On their own k-mesh, these sums have 0.65 states per eV and atom at the Fermi level.", "The resistivity times λ is 10.6 × 10⁻¹⁶ Ω m² along b, 12.2 at 19° from the normal to the ab plane and 13.8 at 19° from a, with a harmonic mean of 12.0."]}, "run_times": {"this_property": ["r²SCAN single point with band energies, 8 runs (18 atoms, 245 k-points): from 20 s (bands at 101 k-points) to 57 s (bands at 1,038 k-points) on 16 vCPUs (AMD EPYC), summing to 4.8 min.", "BoltzTraP2, band interpolation and Boltzmann transport, 4 runs (18 atoms, 11 bands): from 5 s (101 irreducible k-points) to 31 s (2,076 irreducible k-points) on 4 vCPUs (AMD EPYC), summing to 50 s.", "Together these used 80 vCPU-minutes."]}}